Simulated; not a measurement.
{"material": "amorphous SiO₂/largely crystalline HfO₂ with an oxide layer of Tl, at 3.6×10¹⁴ cations/cm²", "family": "thinner and thicker dipole layers between amorphous silica and largely crystalline hafnia", "design": {"dopant": "Tl", "codopant": null, "share": 50, "cations": 4}, "added_cations_1e14_per_cm2": {"Tl": 3.63}, "method": "Learned potentials made this structure. NEP89 quenched the two films, and PET-MAD relaxed them, and then, with every mass set to 25 u, melted the middle of the stack at 5000 K, held it at 3200 K for 4.5 ps, cooled it to 1400 K in 9 ps and then to 100 K, and relaxed it. r²SCAN at 500 eV (PAW, Γ point, dipole correction) then relaxed it for up to 12 steps, towards 0.12 eV/Å. Atoms tagged 0 stayed where the potentials put them, and those tagged 2 moved as one body. The undoped stacks' and crystalline oxides' values were calculated beforehand in the DFT code, with the same PAW files. A threshold shift is the vacuum step of a blank, which is the same stack with a layer of HfO₂, less this stack's. The blank's layer has as many cations as this one. What HSE06 adds to the blank is taken from a blank with eight. No cell was tested for whether bonds still join the silica to the hafnia.", "check_against_measurements": "At this dose the method failed its check. With La, Al and Y, mean shifts from the blank were 0.165 V off, where predicting no shift gives 0.166, though the three came out in the measured order. From the stack with no layer, which wasn't the check's zero, they were 0.05 V off. The measured values were interpolated or scaled from other doses, and the other elements and quantities are unchecked at this one. No measured shift was compared for Tl.", "limits": "There is no silicon channel, gate metal or fixed charge, and the layer was put at the interface by hand. The potentials have no explicit long-range electrostatics. PET-MAD's energies favour large dipoles more than r²SCAN's do, so it probably exaggerates differences between layers. The slab's free faces can set its gap. The melt's height is fixed by an assumed volume for each oxide, which the added thickness mostly repeats.", "note": "This is one small glass. Its step scatters from glass to glass by 0.6 to 1.2 V, depending on the layer, so only the mean of many is a prediction. A state's shares are as the DFT code divides it among the atoms, and another division would give other shares.", "zero_of_the_shifts": "The blank only adds HfO₂ to HfO₂, which should shift nothing, yet its vacuum step lies 0.21 ± 0.05 V from that of the stack with no layer, for an unknown cause. So the zero of these shifts is unsure by about that much, and those from the blank were mostly more negative than the measured ones.", "threshold_shift_of_all_cells_V": {"mean": -0.675, "standard_error": 0.078, "cells": 127, "mean_from_the_stack_with_no_layer": -0.463}, "r2SCAN": {"vacuum_step_hafnia_less_silica_eV": -1.526, "slab_gap_eV": 3.864, "highest_filled_state_shares": {"O": 0.9, "Si": 0.0, "Hf": 0.05, "Tl": 0.05}, "lowest_empty_state_shares": {"O": 0.35, "Si": 0.01, "Hf": 0.1, "Tl": 0.54}, "threshold_shift_V": 0.848, "largest_force_left_eV_per_angstrom": 0.077, "dopants": {"Tl": {"effective_coordination_number": 2.43, "oxygen_bond_angstrom": 2.573, "share_of_its_oxygens_on_Si": 0.38, "share_of_its_oxygens_on_Hf": 0.62}}, "Si_O_Si_bridges": 47, "oxygens_on_one_Si": 3, "O_O_bonds": 0}, "structure_from_the_learned_potentials": {"cell_angstrom": [10.5, 10.5, 28.0], "elements": "O Si O Si O O O O O O Si O Si O O O O Si O Si O O O Si O O Si O O O O Si Si Si O O Si O Si O O O O O O O Si Si Si O Si O Si Si O Si O O O O Si O Si Si O O O O O O Si O O Hf O O O O O O O Hf O O Hf O O Hf Hf Hf Hf O O O O O Hf O O O O O Hf O Hf Hf Hf O Hf O Hf Hf O O O Hf O Hf Hf O O O O Hf O O O O O O Hf O O Hf O O Hf O O Hf Hf O O O Tl Tl O Tl O Tl", "tags": "100011000101101101011011100110011111000111001110001001111000010000000100112112122211122211122211212112212121122112112112212212222112221121122211111111", "positions_angstrom": [[1.232, 2.938, 10.613], [8.499, 0.38, 6.526], [6.005, 5.307, 8.119], [9.253, 5.872, 7.061], [6.712, 2.356, 12.084], [7.068, 3.632, 9.814], [2.183, 1.842, 8.307], [8.112, 10.235, 7.97], [0.698, 2.908, 6.387], [6.294, 9.078, 9.556], [9.8, 2.844, 7.234], [9.503, 5.409, 10.405], [1.008, 1.85, 9.455], [5.594, 0.103, 7.5], [2.946, 3.522, 12.269], [9.001, 0.275, 11.165], [1.512, 9.627, 7.976], [6.461, 8.136, 10.848], [10.091, 1.973, 8.57], [8.797, 6.748, 9.894], [4.498, 4.041, 10.039], [7.318, 10.379, 5.514], [6.837, 1.079, 9.771], [4.015, 4.484, 11.54], [2.674, 8.199, 12.593], [7.854, 5.862, 6.229], [1.434, 7.113, 6.212], [10.345, 9.46, 12.518], [2.879, 8.209, 9.926], [1.994, 0.681, 5.947], [9.397, 4.352, 7.6], [8.974, 9.192, 11.592], [0.1, 0.42, 11.659], [1.337, 3.086, 12.414], [6.426, 4.961, 16.996], [5.033, 7.909, 11.509], [5.011, 2.874, 6.311], [5.503, 6.865, 6.011], [4.252, 7.87, 6.019], [7.229, 6.798, 10.346], [7.45, 8.811, 12.006], [0.94, 0.414, 10.278], [9.069, 6.907, 8.325], [4.816, 9.271, 5.303], [9.482, 8.067, 10.558], [3.337, 5.955, 11.377], [6.732, 3.787, 12.894], [2.5, 8.381, 8.367], [2.096, 2.129, 6.703], [8.59, 2.023, 6.504], [3.432, 7.581, 11.333], [5.71, 4.23, 5.73], [5.738, 3.947, 8.995], [9.314, 4.261, 11.524], [6.998, 3.546, 14.459], [7.477, 2.28, 10.638], [0.145, 4.259, 12.43], [1.685, 7.072, 7.832], [0.053, 6.23, 6.093], [9.991, 10.393, 6.22], [1.025, 9.971, 6.446], [5.332, 4.556, 12.532], [6.66, 10.376, 8.682], [6.28, 5.552, 6.518], [3.852, 8.416, 7.486], [5.303, 1.534, 5.429], [3.381, 3.003, 6.277], [5.571, 2.79, 7.856], [1.128, 8.597, 5.617], [0.735, 1.496, 12.647], [5.718, 0.02, 5.877], [2.946, 6.941, 5.526], [1.067, 10.491, 18.984], [1.689, 9.49, 17.153], [6.408, 9.231, 20.877], [3.303, 5.685, 16.827], [5.636, 7.635, 17.284], [6.406, 3.984, 20.878], [8.007, 4.683, 12.403], [8.159, 3.658, 22.689], [8.158, 8.91, 22.69], [4.656, 5.099, 21.172], [3.247, 0.399, 17.398], [0.422, 2.546, 18.43], [9.674, 0.97, 17.898], [9.907, 9.232, 20.874], [1.165, 1.216, 22.637], [8.157, 10.347, 21.164], [0.764, 2.815, 15.935], [2.488, 1.736, 18.544], [7.681, 3.315, 16.288], [9.91, 1.258, 20.683], [4.659, 1.216, 22.636], [2.905, 3.986, 20.879], [5.843, 2.575, 16.768], [8.07, 2.346, 18.246], [4.659, 10.346, 21.165], [4.994, 10.341, 19.113], [1.156, 3.656, 22.697], [9.969, 9.528, 17.066], [8.451, 10.22, 19.038], [6.408, 6.509, 20.687], [2.907, 7.762, 22.268], [8.161, 5.028, 19.108], [2.907, 2.509, 22.264], [4.473, 4.037, 17.388], [9.908, 2.512, 22.265], [9.73, 4.295, 16.605], [4.71, 9.379, 17.333], [1.153, 8.909, 22.691], [1.157, 5.097, 21.171], [9.656, 8.456, 18.763], [6.337, 0.026, 16.944], [2.91, 1.262, 20.676], [1.003, 0.916, 16.504], [2.657, 6.552, 18.488], [4.653, 3.656, 22.692], [6.177, 1.385, 18.459], [6.575, 6.335, 18.445], [9.911, 3.981, 20.878], [8.15, 1.219, 22.634], [1.14, 5.184, 19.054], [1.164, 6.469, 22.64], [1.156, 10.348, 21.163], [8.211, 7.431, 18.155], [2.912, 6.512, 20.684], [2.906, 9.237, 20.882], [9.907, 6.508, 20.687], [8.159, 6.468, 22.642], [2.57, 3.153, 17.026], [9.931, 4.299, 18.57], [6.406, 1.259, 20.678], [4.659, 8.906, 22.69], [6.408, 7.76, 22.269], [1.409, 3.164, 14.192], [3.136, 8.957, 15.794], [9.908, 7.764, 22.266], [4.407, 2.568, 18.817], [4.619, 5.376, 19.005], [6.406, 2.511, 22.262], [8.159, 5.098, 21.169], [4.658, 6.466, 22.646], [9.2, 1.877, 16.031], [9.02, 2.748, 10.973], [4.51, 6.801, 14.923], [7.944, 9.461, 15.43], [3.186, 8.432, 18.348], [0.876, 7.076, 13.661], [0.885, 7.653, 18.016], [3.28, 10.367, 13.678]]}, "structure_after_r2SCAN": {"cell_angstrom": [10.5, 10.5, 28.0], "elements": "O Si O Si O O O O O O Si O Si O O O O Si O Si O O O Si O O Si O O O O Si Si Si O O Si O Si O O O O O O O Si Si Si O Si O Si Si O Si O O O O Si O Si Si O O O O O O Si O O Hf O O O O O O O Hf O O Hf O O Hf Hf Hf Hf O O O O O Hf O O O O O Hf O Hf Hf Hf O Hf O Hf Hf O O O Hf O Hf Hf O O O O Hf O O O O O O Hf O O Hf O O Hf O O Hf Hf O O O Tl Tl O Tl O Tl", "tags": "100011000101101101011011100110011111000111001110001001111000010000000100112112122211122211122211212112212121122112112112212212222112221121122211111111", "positions_angstrom": [[1.208, 2.945, 10.588], [8.499, 0.38, 6.526], [6.005, 5.307, 8.119], [9.253, 5.872, 7.061], [6.662, 2.375, 12.074], [7.064, 3.628, 9.811], [2.183, 1.842, 8.307], [8.112, 10.235, 7.97], [0.698, 2.908, 6.387], [6.305, 9.066, 9.54], [9.8, 2.844, 7.234], [9.488, 5.346, 10.342], [1.007, 1.841, 9.446], [5.594, 0.103, 7.5], [2.928, 3.508, 12.214], [9.005, 0.216, 11.082], [1.512, 9.627, 7.976], [6.465, 8.11, 10.824], [10.091, 1.973, 8.57], [8.8, 6.71, 9.887], [4.48, 4.041, 10.006], [7.318, 10.379, 5.514], [6.806, 1.069, 9.78], [3.976, 4.491, 11.494], [2.681, 8.192, 12.577], [7.854, 5.862, 6.229], [1.434, 7.113, 6.212], [10.334, 9.47, 12.52], [2.877, 8.225, 9.921], [1.994, 0.681, 5.947], [9.397, 4.352, 7.6], [8.983, 9.158, 11.58], [0.078, 0.41, 11.638], [1.311, 3.093, 12.37], [6.352, 5.091, 16.886], [5.035, 7.858, 11.469], [5.011, 2.874, 6.311], [5.503, 6.865, 6.011], [4.252, 7.87, 6.019], [7.231, 6.776, 10.319], [7.456, 8.78, 11.984], [0.96, 0.415, 10.282], [9.069, 6.907, 8.325], [4.816, 9.271, 5.303], [9.513, 7.982, 10.615], [3.273, 5.95, 11.332], [6.681, 3.829, 12.842], [2.5, 8.381, 8.367], [2.096, 2.129, 6.703], [8.59, 2.023, 6.504], [3.426, 7.572, 11.312], [5.71, 4.23, 5.73], [5.738, 3.947, 8.995], [9.281, 4.235, 11.489], [6.916, 3.639, 14.407], [7.441, 2.273, 10.638], [0.116, 4.265, 12.381], [1.685, 7.072, 7.832], [0.053, 6.23, 6.093], [9.991, 10.393, 6.22], [1.025, 9.971, 6.446], [5.294, 4.604, 12.47], [6.66, 10.376, 8.682], [6.28, 5.552, 6.518], [3.852, 8.416, 7.486], [5.303, 1.534, 5.429], [3.381, 3.003, 6.277], [5.571, 2.79, 7.856], [1.128, 8.597, 5.617], [0.672, 1.516, 12.621], [5.718, 0.02, 5.877], [2.946, 6.941, 5.526], [0.992, 10.636, 18.868], [1.609, 9.617, 17.035], [6.318, 9.381, 20.751], [3.212, 5.814, 16.712], [5.554, 7.766, 17.168], [6.316, 4.134, 20.753], [7.975, 4.694, 12.346], [8.068, 3.808, 22.564], [8.068, 9.06, 22.564], [4.566, 5.248, 21.046], [3.163, 0.533, 17.271], [0.352, 2.679, 18.313], [9.598, 1.1, 17.807], [9.817, 9.382, 20.748], [1.074, 1.366, 22.511], [8.066, 10.497, 21.038], [0.684, 2.925, 15.849], [2.419, 1.864, 18.425], [7.612, 3.444, 16.219], [9.82, 1.408, 20.557], [4.568, 1.366, 22.51], [2.814, 4.135, 20.753], [5.772, 2.698, 16.681], [7.995, 2.48, 18.171], [4.568, 10.496, 21.039], [4.885, 10.483, 18.993], [1.065, 3.806, 22.571], [9.887, 9.661, 16.967], [8.357, 10.348, 18.925], [6.317, 6.658, 20.562], [2.816, 7.912, 22.143], [8.077, 5.174, 18.984], [2.816, 2.659, 22.138], [4.392, 4.163, 17.276], [9.817, 2.662, 22.139], [9.649, 4.429, 16.508], [4.621, 9.507, 17.212], [1.062, 9.059, 22.565], [1.067, 5.247, 21.046], [9.57, 8.574, 18.651], [6.25, 0.149, 16.832], [2.819, 1.412, 20.551], [0.92, 1.04, 16.406], [2.573, 6.687, 18.367], [4.563, 3.806, 22.567], [6.098, 1.508, 18.343], [6.492, 6.467, 18.317], [9.82, 4.131, 20.752], [8.06, 1.369, 22.508], [1.049, 5.325, 18.929], [1.073, 6.619, 22.515], [1.066, 10.498, 21.038], [8.13, 7.572, 18.005], [2.822, 6.662, 20.559], [2.815, 9.386, 20.756], [9.816, 6.658, 20.561], [8.069, 6.618, 22.517], [2.494, 3.28, 16.918], [9.846, 4.422, 18.466], [6.315, 1.409, 20.552], [4.568, 9.056, 22.564], [6.318, 7.91, 22.143], [1.395, 3.212, 14.124], [3.07, 9.082, 15.683], [9.817, 7.914, 22.14], [4.327, 2.711, 18.712], [4.531, 5.518, 18.88], [6.315, 2.661, 22.136], [8.069, 5.248, 21.044], [4.567, 6.615, 22.521], [9.112, 1.996, 15.952], [8.988, 2.707, 10.984], [4.417, 6.93, 14.825], [7.864, 9.475, 15.391], [3.098, 8.564, 18.234], [0.822, 6.993, 13.486], [0.803, 7.79, 17.915], [3.287, 10.439, 13.543]]}, "run_times": ["melt and quench of 2 cells with the learned potential PET-MAD, 64 runs (150 atoms): 1,851 to 4,333 s each on 4 vCPUs (AMD EPYC, Intel Xeon).", "r²SCAN relaxation, 127 runs (150 atoms): 107 to 1,980 s each on 16 vCPUs (AMD EPYC, Intel Xeon).", "HSE06 single point, 4 runs (150 atoms): 478 to 861 s each on 16 vCPUs (AMD EPYC, Intel Xeon)."]}